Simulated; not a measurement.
{"formula": "Y2BiFeO7", "space_group": "Imma", "property": "electronic permittivity and Born charges", "method": {"name": "HSE06 perturbation theory, with the ions held, on the structure from r²SCAN+U (U = 2.5 eV on Fe), in its magnetic order", "program": "dft", "known_error": "In our tests of HSE06 on 15 magnetic insulators, beside four in which it gave no value or didn't finish, the electronic permittivity was typically 6% from the measured one, and no crystal's mean error was much over 10%, except in two compounds of Eu, whose values were 20 and 51% too high."}, "notes": ["The indices and the reflectance, at normal incidence, hold well below the gap and above the vibrations, and the polarisability is by Clausius and Mossotti's relation. A single permittivity is a mean over directions, and the single index and the reflectance follow from the mean electronic permittivity. The principal indices are listed lowest first, and the birefringence is their spread.", "Tensors have x along a and y in the plane of a and b, and a Born tensor is that of the atom at its site's listed position, with a row for each direction of the field. An element's sites are numbered in the structure's order.", "The values leave out spin–orbit coupling.", "The remaining notes are on the crystal's structure and ground state.", "In our tests on oxides, the gap in r²SCAN with a U missed measured ones by 0.5 eV on average, and was about as often too wide as too narrow.", "r²SCAN+U can choose the wrong magnetic order, or give one to a crystal that really has none."], "caution": "Some of these results are doubtful; see the notes after them.", "values": {"electronic_permittivity": 4.87, "refractive_index": 2.21, "principal_refractive_indices": [2.127, 2.187, 2.305], "birefringence": 0.179, "reflectance_below_the_gap": 0.142, "electronic_polarisability_Å3_per_formula_unit": 18.9, "electronic_permittivity_tensor": [[5.31, 0, 0], [0, 4.52, 0], [0, 0, 4.79]], "born_charges_e": [{"site": "Y1", "mean": 3.88, "tensor": [[4.15, 0, 0], [0, 3.85, 0.09], [0, 0.03, 3.63]]}, {"site": "Y2", "mean": 3.91, "tensor": [[3.98, 0, -0.13], [0, 3.64, 0], [-0.05, 0, 4.13]]}, {"site": "Bi", "mean": 4.91, "tensor": [[4.88, 0, 0], [0, 4.99, -0.72], [0, -0.15, 4.86]]}, {"site": "Fe", "mean": 4.2, "tensor": [[4.44, 0, -0.29], [0, 4.09, 0], [-0.68, 0, 4.08]]}, {"site": "O1", "mean": -2.62, "tensor": [[-2.72, 0, 0], [0, -2.53, 0], [0, 0, -2.61]]}, {"site": "O2", "mean": -2.44, "tensor": [[-1.91, 0, 0], [0, -3.2, 0], [0, 0, -2.21]]}, {"site": "O3", "mean": -2.79, "tensor": [[-3.94, 0, 0], [0, -2.07, 0], [0, 0, -2.37]]}, {"site": "O4", "mean": -2.27, "tensor": [[-2.22, 0.01, -0.31], [-0.15, -2.19, -0.36], [-0.33, -0.32, -2.38]]}]}, "structure": {"cell": {"a": 7.291, "b": 7.432, "c": 10.373}, "sites": [["Y", "4a", 0, 0, 0], ["Y", "4c", 0.25, 0.25, 0.25], ["Bi", "4b", 0, 0, 0.5], ["Fe", "4d", 0.25, 0.25, 0.75], ["O", "4e", 0, 0.25, 0.1243], ["O", "4e", 0, 0.25, 0.4034], ["O", "4e", 0, 0.25, 0.8293], ["O", "16j", 0.2165, 0.0379, 0.6265]], "relaxed_in": "r²SCAN+U (U = 2.5 eV on Fe)", "starting_structure": "a guess, made by putting other elements into another crystal's structure, and relaxing or resizing it with learned potentials"}, "ground_state": {"method": "r²SCAN+U", "program": "dft", "energy_above_hull_meV_per_atom": 20, "magnetic_order": "antiferromagnetic"}, "notes_on_the_results": {"notes": ["Where the gap without exact exchange is narrow or closed, as it is here, HSE06's electronic permittivity can be far off. In our test on PbS, as HSE06 relaxed it, it was 24% too low.", "The structure's stability wasn't tested in HSE06. In r²SCAN+U a vibration at Γ is imaginary, at 56i cm⁻¹."]}, "run_times": {"this_property": ["HSE06 single point (22 atoms, 3×3×3 k-mesh, spin-polarised): 36 s on 16 vCPUs (AMD EPYC).", "HSE06 DFPT permittivity and Born charges with their ground state (22 atoms, 3×3×3 k-mesh, further k-points of its own for the field's response, spin-polarised): 6.1 min on 32 vCPUs (AMD EPYC).", "Together these used 3.4 vCPU-hours."]}}